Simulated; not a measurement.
{"formula": "Fe2Pt6Au", "space_group": "C2/m", "property": "Bader charges", "method": {"name": "r²SCAN, with Bader's analysis of the density", "program": "our DFT code", "known_error": "In our tests on over 100 crystals, our DFT code's and VASP's mean charges of an element differed by 0.01 e in the median, and by about 0.3 e at most, in perchlorates, where our DFT code's match a calculation with all the electrons."}, "notes": ["Sites are numbered by element in the order of the structure's list, and are given only where an element's atoms differ by 0.05 e or more.", "A Bader charge is not an oxidation state: in a salt it's usually smaller, and in an alloy it also counts how the atoms share the space.", "Our own script averages the atoms' charges, and gives any maximum of the density on a bond between two like atoms of a non-metal or metalloid to those atoms.", "Electrons between the atoms, as in an electride, count as an atom's unless the density has a maximum there.", "The values leave out spin–orbit coupling.", "The remaining notes are on the crystal's structure and ground state.", "r²SCAN puts the magnetic metals Cr, Fe and Co too low in energy beside many of their compounds, so one that has been made can seem unstable, most of all where that element is among its competing phases.", "r²SCAN can give a metal moments that are too large, or that the real one lacks, and can choose the wrong order."], "structure": {"cell": {"a": 8.754, "b": 3.918, "c": 8.285, "beta": 108.23}, "sites": [["Fe", "4i", 0.325, 0, 0.7712], ["Pt", "4i", 0.0017, 0, 0.6691], ["Pt", "4i", 0.3305, 0, 0.446], ["Pt", "4i", 0.3328, 0, 0.1116], ["Au", "2a", 0, 0, 0]], "relaxed_in": "r²SCAN", "starting_structure": "a calculated one from the Alexandria database"}, "values": {"mean_charges_e": {"Fe": 1.0, "Pt": -0.3, "Au": -0.2}, "charges_of_unlike_sites_e": {"Pt1": -0.28, "Pt2": -0.27, "Pt3": -0.35}, "mean_basin_volumes_Å3": {"Fe": 9.8, "Pt": 16.5, "Au": 16.5}}, "ground_state": {"method": "r²SCAN", "program": "our DFT code", "energy_above_hull_meV_per_atom": 77, "magnetic_order": "ferromagnetic"}, "run_times": {"this_property": ["Our DFT code, r²SCAN single point with Bader charges (9 atoms, 675 k-points, spin-polarised): 52 s on 16 vCPUs (AMD EPYC)."]}}